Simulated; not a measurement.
{"formula": "CsCoAmSe3", "space_group": "Cmcm", "property": "band gap", "method": {"name": "HSE06, without phonons or spin–orbit coupling", "program": "our DFT code", "known_error": "We have no test on such magnets, and in our tests on four magnetic dioxides of actinides HSE06 missed the measured gap by 0.3 eV on average."}, "notes": ["Whether the gap is direct is judged in the zone of the magnetic cell, which is twice as large as the crystal's primitive cell and folds its bands.", "With americium this gap may depend on the code: in our one test, of its diiodide, VASP's was 0.4 eV narrower than our DFT code's.", "HSE06 can open a false gap in a magnetic chalcogenide, pnictide or intermetallic compound of V, Cr, Fe, Co or Ni that is really a metal, or make a real gap far too wide: in one of our tests three times the measured one.", "HSE06 with spin–orbit coupling isn't set up here for magnets.", "Spin–orbit coupling, which is left out, splits a partly filled f shell, and may change this gap markedly.", "The remaining notes are on the crystal's structure and ground state.", "Nearly all the compounds of Am from which the hull is built are copies of like elements' compounds, so a missing competing phase is likelier than usual.", "A partly filled 5f shell has several states in r²SCAN, and a calculation can end in one that is up to 0.1 eV per atom above the lowest, with another gap and another ranking of the magnetic orders. In our tests against measurement, r²SCAN bound trivalent americium too weakly, by about 0.8 eV for each Am atom, and tetravalent by 0.4. So it can make americium divalent where it really isn't.", "The ground state's moments on americium are the spins alone, without the orbital moments that spin–orbit coupling brings. In trivalent americium, the usual kind, the orbital moment cancels the spin, so americium may really have no moment.", "r²SCAN puts the filled 5f levels of americium too high and the empty ones too low, which can close a gap.", "Without a U, r²SCAN+rVV10 can turn an insulating sulfide or selenide with moments into a metal, as r²SCAN did GaV₄S₈ in our tests, though most such metals had no gap in HSE06 either.", "r²SCAN+rVV10 can give a metal moments that are too large, or that the real one lacks, and can choose the wrong order."], "caution": "The crystal's structure or ground state is in some doubt; see the notes after the results.", "structure": {"cell": {"a": 4.152, "b": 15.706, "c": 10.975}, "sites": [["Cs", "4c", 0, 0.2616, 0.25], ["Co", "4c", 0, 0.5353, 0.25], ["Am", "4a", 0, 0, 0], ["Se", "4c", 0, 0.946, 0.25], ["Se", "8f", 0, 0.3818, 0.5658]], "relaxed_in": "r²SCAN+rVV10", "starting_structure": "a guess, made by putting other elements into another crystal's structure, with its cell estimated from like compounds, by learned potentials and a fit to DFT's volumes"}, "values": {"band_gap_eV": 0.71, "gap_type": "indirect", "least_direct_gap_eV": 1.38, "band_gap_with_spin_orbit_eV": null}, "ground_state": {"method": "r²SCAN+rVV10", "program": "our DFT code", "energy_above_hull_meV_per_atom": 0, "band_gap_eV": 0.0, "band_gap_with_spin_orbit_eV": 0.0, "magnetic_order": "antiferromagnetic", "kind_of_order_is_decided_in_this_method": false}, "notes_on_the_results": {"notes": ["The structure was relaxed as a metal's, since r²SCAN+rVV10 leaves it no gap.", "The remaining notes are on the crystal's structure and ground state.", "The magnetic order is undecided, since the lowest states are too close to rank with confidence.", "Spin–orbit coupling takes the ground state's density of states at the Fermi level from 0.41 to 0.52 per eV per atom."]}, "run_times": {"this_property": ["Our DFT code, HSE06 single point with band energies, 2 runs (24 atoms, 12 k-points, bands at 4 k-points, spin-polarised): 22 to 26 min each on 32 vCPUs (Intel Xeon).", "Our DFT code, PBEsol+U single point, 2 runs (24 atoms, 6 k-points, spin-polarised): 98 s to 1.9 min each on 4 vCPUs (Intel Xeon).", "Our DFT code, PBEsol+U search for the lowest filling of the orbitals (24 atoms, 6 k-points, spin-polarised, light settings): 14 min on 16 vCPUs (Intel Xeon).", "Together these used 30 vCPU-hours."]}}